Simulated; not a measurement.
{"series": "Mn adatoms at steps of Hf", "what_changes": "the step", "about": "These values are gathered from the members' own records, and the series may have further members that aren't given here. A pair of members is compared in the methods that have both. The methods disagree on it if two put it in opposite orders, each by more than any stated margin, and it's otherwise too close to tell if one is within that margin. Signs are counted likewise. A percentage is null where the mean size is within the margin. Agreement between methods doesn't show that they're right.", "quantities": [{"quantity": "barrier for hopping along the step's foot, in eV", "methods_and_checks": ["Plane-wave PAW in the DFT code. Sites and paths were searched on a learned potential that was corrected to each member's first method, and were converged in every semilocal one, while any hybrid's values are single points. The steps lie only four to six rows apart, and wider terraces weren't tried. That, the slab's thinness and its k-mesh can each move a small value by a large part of itself. A barrier for hopping is the highest saddle on the lowest route that was found from the adatom's lowest site to a copy of it, less that site's energy. Against 5 measured barriers along steps, r²SCAN+rVV10's median error is 35% (0.27 eV), and against 10 measured Ehrlich–Schwoebel barriers it is 0.15 eV (120% of their mean size), with 0.68 eV the worst. PBEsol's are 39% and 136%, and RPBE's 30% and 98%. Always guessing the median measured value would err by 18% and 0.05 eV (44%), so both miss our marks. It was noticed afterwards that one measured descent probably counts from a trap at the step's brink. Counted so, r²SCAN+rVV10's median error falls to 0.10 eV (85%), which still misses. Real steps have kinks, at which descent can be easier."], "members": [{"member": "a B step (with a triangular microfacet) of Hf(0001)", "note": "Its own record lists a doubt.", "r²SCAN+rVV10": 0.263, "RPBE": 0.139}, {"member": "an A step (with a square microfacet) of Hf(0001)", "note": "Its own record lists a doubt.", "r²SCAN+rVV10": 0.433, "RPBE": 0.424}], "agreement": {"margin": 0.02, "all methods": {"on_each_member's_sign": {"agree": 2, "disagree": 0}, "on_each_pair's_order": {"agree": 1, "disagree": 0}}}}, {"quantity": "Ehrlich–Schwoebel barrier, by a hop, in eV"}, {"quantity": "Ehrlich–Schwoebel barrier, by exchange, in eV"}, {"quantity": "energy at the step's foot, from the terrace, in eV", "methods_and_checks": ["Plane-wave PAW in the DFT code. Sites and paths were searched on a learned potential that was corrected to each member's first method, and were converged in every semilocal one, while any hybrid's values are single points. The steps lie only four to six rows apart, and wider terraces weren't tried. That, the slab's thinness and its k-mesh can each move a small value by a large part of itself. It is negative where the step's foot binds the adatom more strongly than the terrace does. It wasn't checked against measurements."], "members": [{"member": "a B step (with a triangular microfacet) of Hf(0001)", "note": "Its own record lists a doubt.", "r²SCAN+rVV10": -0.497, "RPBE": -0.451}, {"member": "an A step (with a square microfacet) of Hf(0001)", "note": "Its own record lists a doubt.", "r²SCAN+rVV10": -0.669, "RPBE": -0.552}], "agreement": {"margin": 0.02, "all methods": {"on_each_member's_sign": {"agree": 2, "disagree": 0}, "on_each_pair's_order": {"agree": 1, "disagree": 0}}}}, {"quantity": "adsorption energy at the step's foot, in eV", "methods_and_checks": ["Plane-wave PAW in the DFT code. Sites and paths were searched on a learned potential that was corrected to each member's first method, and were converged in every semilocal one, while any hybrid's values are single points. The steps lie only four to six rows apart, and wider terraces weren't tried. That, the slab's thinness and its k-mesh can each move a small value by a large part of itself. An adsorption energy is from the clean slab and the free atom, and is negative where the atom binds. Against 26 measured adsorption energies of metal atoms, nearly all on metals, r²SCAN+rVV10's median error is 26% (0.53 eV; always guessing the measured median gives 15%), and it binds too strongly in 21. That misses our mark of 10%."], "members": [{"member": "a B step (with a triangular microfacet) of Hf(0001)", "note": "Its own record lists a doubt.", "r²SCAN+rVV10": -3.629, "RPBE": -3.139}, {"member": "an A step (with a square microfacet) of Hf(0001)", "note": "Its own record lists a doubt.", "r²SCAN+rVV10": -3.724, "RPBE": -3.167}], "agreement": {"margin": 0.02, "all methods": {"on_each_member's_sign": {"agree": 2, "disagree": 0}, "on_each_pair's_order": {"agree": 1, "disagree": 0}}}}]}